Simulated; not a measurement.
{"formula": "Ni3Sb4O6F6", "space_group": "I-43m", "property": "refractive index and optical absorption", "method": {"name": "r²SCAN+U by independent particles, moved to HSE06's gap, without excitons, local fields, phonons or spin–orbit coupling", "program": "dft", "known_error": "We have no test on magnets, and in our tests on 54 other crystals with direct gaps over 1.2 eV, it missed the refractive index measured below the gap by 3% on average."}, "notes": ["In a magnet one shift for all transitions is crude, and those within an ion's own shell, which colour many such crystals, are missing. If p, d or f levels of Sb form a band edge, spin–orbit coupling mixes them, which can brighten a weak or forbidden transition, though not one that parity forbids.", "The onsets share the error of HSE06's gap. In our tests on 44 magnetic insulators of 3d metals, HSE06 missed the measured gap, mostly an edge of absorption, by 0.7 eV on average, and was usually too wide.", "The remaining notes are on the crystal's structure and ground state.", "In our tests on oxides of divalent Mn or Ni, the gap in r²SCAN with a U was mostly too narrow, by up to 1.8 eV.", "r²SCAN+U can choose the wrong magnetic order, or give one to a crystal that really has none."], "values": {"refractive_index_at_long_wavelengths": 1.9, "electronic_permittivity": 3.6, "refractive_index_at_589_nm": 1.94, "abbe_number": 29, "onset_of_direct_absorption_at_1_per_μm_eV": 4.57, "onset_above_band_gap_eV": 0.26, "onset_of_direct_absorption_at_10_per_μm_eV": 5.09, "direct_absorption_at_589_nm_per_μm": 0, "efficiency_of_an_ideal_solar_cell_0.5_μm_thick_by_direct_absorption_percent": 0.0}, "structure": {"cell": {"a": 8.103}, "sites": [["Ni", "6b", 0, 0.5, 0.5], ["Sb", "8c", 0.1622, 0.1622, 0.1622], ["O", "12e", 0.251, 0, 0], ["F", "12d", 0.25, 0.5, 0]], "relaxed_in": "r²SCAN+U (U = 2.4 eV on Ni)", "starting_structure": "a measured one from the Crystallography Open Database"}, "ground_state": {"method": "r²SCAN+U", "program": "dft", "energy_above_hull_meV_per_atom": 0, "magnetic_order": "antiferromagnetic"}, "notes_on_the_results": {"notes": ["Every transition is moved up by 0.85 eV, which makes the least direct gap 4.46 eV, as in HSE06. The band gap in HSE06 is 4.31 eV, and without phonons nothing is absorbed between the two.", "The transition across r²SCAN+U's least direct gap is forbidden or nearly so: its Kane energy 2|p|²/m is under 0.01 eV. The first transition at that point whose mean Kane energy is 1 eV or more lies 0.14 eV higher.", "Up to 11 eV, the mean ε₂, smoothed, has peaks of 6.1 at 6.7 eV and 2.6 at 10.7 eV."]}, "run_times": {"this_property": ["HSE06 single point with band energies (38 atoms, 3×3×3 k-mesh, bands at 1 k-point, spin-polarised): 3.1 min on 32 vCPUs (AMD EPYC).", "r²SCAN+U single point with independent-particle optics, 2 runs (38 atoms, 5×5×5 k-mesh, spin-polarised): 55 s (1 k-point for the optics, 96 empty bands) and 17 min (144 empty bands) on 16 vCPUs (AMD EPYC).", "Together these used 6.3 vCPU-hours."]}}